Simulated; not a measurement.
{"formula": "BaSn2O2(OH)2", "space_group": "P2_1/m", "property": "dielectric response", "method": {"name": "r²SCAN perturbation theory for the field, and r²SCAN+rVV10 finite displacements for the vibrations, at 0 K", "program": "dft"}, "notes": ["Harmonic stretches of bonds to H lie several per cent above the real ones.", "Any group that turns in the real crystal, and would add to the static permittivity, is held here in one orientation.", "The indices and the reflectance, at normal incidence, hold well below the gap and above the vibrations, and the polarisability is by Clausius and Mossotti's relation. A single permittivity is a mean over directions, and the single index and the reflectance follow from the mean electronic permittivity. The principal indices are listed lowest first, and the birefringence is their spread.", "Tensors have x along a and y in the plane of a and b, and a Born tensor is that of the atom at its site's listed position, with a row for each direction of the field. An element's sites are numbered in the structure's order.", "The listed frequencies are harmonic, at Γ and transverse, with each degenerate set given once. Stability away from Γ wasn't calculated.", "The values leave out spin–orbit coupling.", "The remaining notes are on the crystal's structure and ground state.", "The gap in r²SCAN+rVV10 is typically 20 to 30% too narrow, by our tests."], "structure": {"cell": {"a": 7.181, "b": 5.731, "c": 7.514, "beta": 108.46}, "sites": [["Ba", "2e", 0.191, 0.25, 0.4351], ["Sn", "2e", 0.0873, 0.25, 0.8927], ["Sn", "2e", 0.6475, 0.25, 0.1425], ["O", "2e", 0.5289, 0.25, 0.3593], ["O", "2e", 0.7942, 0.25, 0.7081], ["O", "4f", 0.1466, 0.5013, 0.7247], ["H", "2e", 0.6348, 0.25, 0.4805], ["H", "2e", 0.7042, 0.25, 0.7808]], "relaxed_in": "r²SCAN+rVV10", "starting_structure": "a measured one from the Crystallography Open Database"}, "values": {"static_permittivity": 10.1, "electronic_permittivity": 4.34, "ionic_permittivity": 5.8, "refractive_index": 2.08, "principal_refractive_indices": [1.938, 2.112, 2.193], "birefringence": 0.255, "reflectance_below_the_gap": 0.124, "electronic_polarisability_Å3_per_formula_unit": 18.4, "static_permittivity_tensor": [[7.56, 0, 0.36], [0, 15.4, 0], [0.36, 0, 7.41]], "electronic_permittivity_tensor": [[4.46, 0, 0.03], [0, 4.81, 0], [0.03, 0, 3.76]], "born_charges_e": [{"site": "Ba", "mean": 2.7, "tensor": [[2.65, 0, -0.08], [0, 2.44, 0], [-0.14, 0, 3.01]]}, {"site": "Sn1", "mean": 2.28, "tensor": [[2.19, 0, -0.41], [0, 2.76, 0], [0.06, 0, 1.87]]}, {"site": "Sn2", "mean": 2.26, "tensor": [[2.17, 0, 0.69], [0, 2.53, 0], [0.03, 0, 2.08]]}, {"site": "O1", "mean": -1.78, "tensor": [[-1.98, 0, 0.59], [0, -1.02, 0], [0.29, 0, -2.33]]}, {"site": "O2", "mean": -1.72, "tensor": [[-1.83, 0, -0.76], [0, -1.32, 0], [-0.54, 0, -2.0]]}, {"site": "O3", "mean": -2.4, "tensor": [[-1.96, -0.79, -0.08], [-1.03, -3.04, 0.06], [-0.03, -0.03, -2.18]]}, {"site": "H1", "mean": 0.66, "tensor": [[0.27, 0, 0.4], [0, 0.4, 0], [0.48, 0, 1.3]]}, {"site": "H2", "mean": 0.39, "tensor": [[0.45, 0, -0.27], [0, 0.29, 0], [-0.11, 0, 0.42]]}], "infrared_active_frequencies_cm-1": [57, 83, 108, 114, 121, 130, 142, 148, 213, 226, 267, 345, 388, 431, 448, 460, 499, 514, 623, 810, 842, 1084, 3335, 3663], "permittivity_that_each_adds": [2.18, 0.06, 0.2, 0.0, 0.03, 0.15, 0.07, 0.41, 0.03, 0.66, 0.35, 0.15, 0.01, 0.53, 0.05, 0.03, 0.18, 0.53, 0.07, 0.03, 0.04, 0.0, 0.02, 0.0], "other_optical_frequencies_cm-1": [43, 49, 74, 82, 91, 108, 110, 120, 138, 149, 158, 228, 229, 283, 319, 414, 427, 467, 474, 517, 540, 631, 832, 854, 1081, 3331, 3664], "highest_polar_longitudinal_frequency_cm-1": 3667}, "ground_state": {"method": "r²SCAN+rVV10", "program": "dft", "energy_above_hull_meV_per_atom": 30, "magnetic_order": "none"}, "notes_on_the_results": {"notes": ["Light that passes straight through the layers has indices of 2.112 and 2.193, which differ by 0.082.", "For a field straight across the layers the static permittivity is 7.41. Of the 5.80 that the ions add to the mean permittivity, 2.18 comes from the vibration at 57 cm⁻¹ (kinetic energy 45% O, 44% Ba and 11% Sn), 0.66 from that at 226 cm⁻¹ (92% O) and 0.53 from that at 431 cm⁻¹ (81% O and 18% Sn). The polar vibrations' mean frequency, weighted by what each adds and taken over inverse squares, is 88 cm⁻¹.", "The lowest optical vibration's kinetic energy is 53% Sn, 35% O and 11% Ba, and the highest one's 94% H.", "The structure's symmetry forbids piezoelectricity.", "The remaining notes are on the crystal's structure and ground state.", "The crystal's relaxation began in space group P2_1 with 18 atoms in the primitive cell, and ended within 0.03 Å of the higher symmetry of space group P2_1/m."], "on_the_method": {"known_error": "In our tests against measurements, in r²SCAN, electronic permittivities of main-group and closed-shell compounds were typically 4% too high (65 crystals), and static ones under 20 were 4% off (85, mostly measured at room temperature), but no tested crystal was molecular or hydrogen-bonded."}}, "run_times": {"this_property": ["r²SCAN+rVV10 finite-difference Γ-point phonons with their ground state (18 atoms, 60 k-points): 12 min on 16 vCPUs (Intel Xeon).", "r²SCAN DFPT permittivity and Born charges with their ground state (18 atoms, 60 k-points, further k-points of its own for the field's response): 28 s on 16 vCPUs (AMD EPYC).", "Together these used 3.3 vCPU-hours."]}}